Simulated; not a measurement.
{"formula": "Cs5RbCl6", "space_group": "C2/m", "property": "band gap", "method": {"name": "HSE06, without phonons or spin–orbit coupling, but for the values that name the coupling", "program": "dft"}, "notes": ["Coordinates of k are in the reciprocal axes of the conventional cell."], "structure": {"cell": {"a": 8.41, "b": 14.554, "c": 8.4, "beta": 109.49}, "sites": [["Cs", "2a", 0, 0, 0], ["Cs", "4g", 0, 0.3304, 0], ["Cs", "4h", 0, 0.1658, 0.5], ["Rb", "2d", 0, 0.5, 0.5], ["Cl", "4i", 0.2598, 0, 0.7464], ["Cl", "8j", 0.2423, 0.3385, 0.7432]], "relaxed_in": "r²SCAN+rVV10", "starting_structure": "a calculated one from the Alexandria database"}, "values": {"band_gap_eV": 6.25, "gap_type": "direct", "valence_top_at": "Γ", "conduction_bottom_at": "Γ", "least_direct_gap_eV": 6.25, "band_gap_with_spin_orbit_eV": 6.19}, "ground_state": {"method": "r²SCAN+rVV10", "program": "dft", "energy_above_hull_meV_per_atom": 36, "band_gap_eV": 5.43, "magnetic_order": "none"}, "notes_on_the_results": {"notes": ["The valence bands are as high at the zone-boundary point k = (0, 1, 0), to within 0.01 eV.", "The gap with spin–orbit coupling is HSE06's, less the 0.06 eV that the coupling takes from the gap in r²SCAN on this structure."], "on_the_method": {"known_error": "In our tests on 19 halides to which it gave over 6 eV, HSE06 was 2 eV narrower than the measured gap on average."}}, "run_times": {"this_property": ["HSE06 single point with band energies (12 atoms, 18 k-points, bands at 6 k-points): 13 s on 16 vCPUs (AMD EPYC).", "r²SCAN single point (12 atoms, 3×3×3 k-mesh): 11 s on 4 vCPUs (Intel Xeon).", "r²SCAN single point (12 atoms, 100 k-points): 7 s on 16 vCPUs (AMD EPYC).", "r²SCAN single point with band energies, 2 runs (12 atoms, 3×3×3 k-mesh): 7 s (bands at 48 k-points) and 9 s (bands at 75 k-points) on 16 vCPUs (AMD EPYC).", "r²SCAN+SOC single point with band energies (12 atoms, 3×3×3 k-mesh, with a search for the band edges over many further k-points): 10 s on 16 vCPUs (AMD EPYC).", "Together these used 13 vCPU-minutes.", "Of these, the runs added for a study of the band edges with spin–orbit coupling (methods run: r²SCAN, r²SCAN+SOC) used 9.5 vCPU-minutes.", "A calculation may also rest on runs that weren't added for it."]}}